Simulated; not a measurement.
{"formula": "RbK2In3I6", "space_group": "C2/m", "property": "electric field gradients and quadrupole couplings", "method": {"name": "r²SCAN+rVV10", "program": "dft", "known_error": "In our tests on 74 crystals, 83 quadrupole couplings of various elements lay typically 10% from the measured ones, and within 25% four times in five, though small ones can be far off."}, "notes": ["The gradients are for atoms at rest. Vzz is the tensor's principal value of largest size. A coupling is the size of eQVzz/h, for the isotope's tabulated quadrupole moment Q (Stone, IAEA, INDC(NDS)-0833, 2021). A site's number counts its element's sites in the structure's order.", "Spin–orbit coupling is left out, which can move the gradients at and beside In and I. In our tests it moved some heavy elements' by next to nothing, and Bi's in Bi₂Se₃ by over half.", "The remaining notes are on the crystal's structure and ground state.", "The gap of a halide in r²SCAN+rVV10 is typically 25 to 35% too narrow, by our tests."], "caution": "Some of these results are doubtful; see the notes after them.", "values": {"sites": {"Rb": {"Vzz_1e21_V_per_m2": -0.76, "asymmetry": 0.66, "isotope": "87Rb", "quadrupole_coupling_size_MHz": 2.47, "highest_NQR_line_MHz": 1.32}, "K": {"Vzz_1e21_V_per_m2": -0.27, "asymmetry": 0.01, "isotope": "39K", "quadrupole_coupling_size_MHz": 0.388, "highest_NQR_line_MHz": 0.194}, "In1": {"Vzz_1e21_V_per_m2": 1.17, "asymmetry": 0.37, "isotope": "115In", "quadrupole_coupling_size_MHz": 21.8, "highest_NQR_line_MHz": 3.6}, "In2": {"Vzz_1e21_V_per_m2": -0.73, "asymmetry": 0.01, "isotope": "115In", "quadrupole_coupling_size_MHz": 13.7, "highest_NQR_line_MHz": 2.28}, "I1": {"Vzz_1e21_V_per_m2": -1.41, "asymmetry": 0.68, "Vzz_axis": "at 23° to its shortest bond (to K)", "isotope": "127I", "quadrupole_coupling_size_MHz": 23.4, "highest_NQR_line_MHz": 6.53}, "I2": {"Vzz_1e21_V_per_m2": -1.36, "asymmetry": 0.95, "Vzz_axis": "along b", "isotope": "127I", "quadrupole_coupling_size_MHz": 22.7, "highest_NQR_line_MHz": 6.05}, "I3": {"Vzz_1e21_V_per_m2": 0.66, "asymmetry": 0.48, "Vzz_axis": "at 53° to its shortest bond (to In)", "isotope": "127I", "quadrupole_coupling_size_MHz": 11.0, "highest_NQR_line_MHz": 3.16}}}, "structure": {"cell": {"a": 21.646, "b": 4.952, "c": 9.96, "beta": 103.31}, "sites": [["Rb", "2a", 0, 0, 0], ["K", "4i", 0.332, 0, 0.6626], ["In", "2c", 0, 0, 0.5], ["In", "4i", 0.334, 0, 0.1666], ["I", "4i", 0.1666, 0, 0.5871], ["I", "4i", 0.1722, 0, 0.0891], ["I", "4i", 0.4973, 0, 0.7394]], "relaxed_in": "r²SCAN+rVV10", "starting_structure": "a calculated one from the Alexandria database"}, "ground_state": {"method": "r²SCAN+rVV10", "program": "dft", "energy_above_hull_meV_per_atom": 46, "magnetic_order": "none"}, "notes_on_the_results": {"notes": ["By Löwdin's projections, I1's p orbital along the axis of Vzz holds 1.83 electrons, and the two across it 1.83 each on average; I2's p orbital along the axis of Vzz holds 1.83 electrons, and the two across it 1.82 each on average; I3's p orbital along the axis of Vzz holds 1.83 electrons, and the two across it 1.83 each on average. These counts move charge from anions to cations, so they compare only between sites with like neighbours, and to about 0.03 electron. In our tests an imbalance of under 0.2 electron followed the gradient poorly.", "Where the asymmetry is near 1, Vzz's sign and axis say little."]}, "run_times": {"this_property": ["r²SCAN+rVV10 single point with electric field gradients (12 atoms, 96 k-points): 18 s on 16 vCPUs (Intel Xeon).", "r²SCAN+rVV10 single point (12 atoms, 96 k-points): 33 s on 16 vCPUs (Intel Xeon).", "Together these used 14 vCPU-minutes."]}}